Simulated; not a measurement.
{"formula": "Cs3LiU2S6", "space_group": "C2/m", "property": "magnetic ground state among collinear orders", "method": {"name": "r²SCAN+rVV10", "program": "dft", "known_error": "On compounds of Ce, Yb and the actinides in our tests, it told rightly whether a magnet has a net moment or is an antiferromagnet in 29 of 41, and gave moments to 30 of 43 that have no magnetic order. Its competing phases and elements may have used any of our builds. Put on one zero, their energies agreed within 0.13 meV per atom in nine of ten, but about one magnetic run in fifty ended in another state."}, "notes": ["The moments are spins alone, and a site's is that within a sphere whose radius is about 0.4 of its atom's shortest bond.", "A label such as S1 counts that element's sites, in the structure's order.", "The values with spin–orbit coupling rest on a further run, with no atom moved and the spins started along c. All the others leave it out. A small change in an actinide's spin doesn't show that the coupling matters little.", "The polarisation is averaged over about 0.1 eV.", "A partly filled 5f shell has several states in r²SCAN, and a calculation can end in one that is up to 0.1 eV per atom above the lowest, with another gap and another ranking of the magnetic orders.", "The moments on uranium are the spins alone, without the orbital moment, which opposes the spin and is usually as large or larger. The real moments on uranium, and their order, may be quite different, or they may vanish.", "The ground state's two gaps alone don't show whether spin–orbit coupling has inverted the bands.", "r²SCAN+rVV10 can give a metal moments that are too large, or that the real one lacks, and can choose the wrong order."], "caution": "Some of these results are doubtful; see the notes after them.", "structure": {"cell": {"a": 7.056, "b": 12.256, "c": 8.313, "beta": 106.2}, "sites": [["Cs", "2a", 0, 0, 0], ["Cs", "4g", 0, 0.3423, 0], ["Li", "2d", 0, 0.5, 0.5], ["U", "4h", 0, 0.167, 0.5], ["S", "4i", 0.2114, 0, 0.6779], ["S", "8j", 0.2371, 0.3235, 0.6845]], "relaxed_in": "r²SCAN+rVV10", "starting_structure": "a calculated one from the Alexandria database"}, "values": {"magnetic_order": "ferromagnetic", "kind_of_order_is_decided_in_this_method": false, "net_moment_μB_per_formula_unit": 4.0, "magnetisation_T": 0.14, "site_moments_μB": {"U": 1.94, "S1": -0.07, "S2": -0.07}, "spin_polarisation_at_fermi_level_percent": 100, "whole_band_gap_of_the_insulating_spin_eV": 3.13, "with_spin_orbit": {"sizes_of_spin_moments_μB": {"U": 1.79}, "net_spin_moment_μB_per_formula_unit": 3.76}, "without_it_on_the_same_k_points": {"sizes_of_spin_moments_μB": {"U": 1.91}, "net_spin_moment_μB_per_formula_unit": 4.0}, "list_of_orders": [{"order": "parallel spins", "energy_meV_per_magnetic_atom": 0}, {"order": "spins opposed in none of the U–U pairs at 4.07 Å, none at 4.09 Å and all at 8.31 Å", "energy_meV_per_magnetic_atom": 0.0}, {"order": "spins opposed in half of the U–U pairs at 4.07 Å, none at 4.09 Å and all at 8.31 Å", "energy_meV_per_magnetic_atom": 21}, {"order": "spins opposed in half of the U–U pairs at 4.07 Å, none at 4.09 Å and none at 8.31 Å", "energy_meV_per_magnetic_atom": 21}, {"order": "spins opposed in all of the U–U pairs at 4.07 Å, all at 4.09 Å and all at 8.31 Å", "energy_meV_per_magnetic_atom": 96}]}, "ground_state": {"method": "r²SCAN+rVV10", "program": "dft", "energy_above_hull_meV_per_atom": 13}, "notes_on_the_results": {"notes": ["By their coarse meshes of k-points, the list's energies can be several meV off.", "The magnetic order is undecided, since the lowest states are too close to rank with confidence. One of them has opposed spins and no net moment, and the values are for another.", "This is the lowest state found from 14 collinear starts. The list's distances and energies, per U, are from rougher runs with fewer k-points, on the structure relaxed from parallel spins. With the full k-points, and relaxed only where that promised a gain, the best other state lies within 0.1 meV per U of it. The list leaves out further states, from +24 up.", "It is a half-metal, with its gap in the minority spin. r²SCAN puts the filled 5f levels of uranium too high and the empty ones too low, which can close a gap, and then makes its magnetic order and spin polarisation unreliable.", "The ground state's bands, in r²SCAN+rVV10, touch or overlap only slightly, and that functional can close a real gap."]}}